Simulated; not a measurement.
{"formula": "KCu3Te2", "space_group": "C2/m", "property": "Seebeck coefficient against doping and temperature", "of": {"carriers": "electrons"}, "method": {"name": "Boltzmann equation at a constant relaxation time, on r²SCAN's bands with spin–orbit coupling", "program": "The DFT code and BoltzTraP2 26.3.1", "known_error": "In our tests on 18 doped crystals with gaps under 1 eV in r²SCAN, it missed 76 measured coefficients by 24 μV/K in the median, and nine in ten by under 100."}, "notes": ["BoltzTraP2 interpolated the bands from 283 k-points that symmetry leaves distinct, and misses further points near the edges by about 1 meV.", "Each mass is that of one parabolic band with as many electrons and the same conductivity or Seebeck coefficient. Those are of the electrons alone, and count the undoped crystal's own among them.", "The values without an axis are for grains of all orientations side by side. In so low a symmetry the axes are the conductivity's principal ones, which are found anew at each doping and temperature.", "While one sign of carrier conducts, the coefficient depends on how the relaxation time changes with energy, and not on its length. The second set of values has scattering in proportion to the density of states, which in doped crystals missed measurements by more, nearly always falling short, and sometimes had the wrong sign.", "Doping only moves the Fermi level in the static crystal's bands, which is crude at 10²¹ per cm³. Phonon drag and polarons are left out, and whether the crystal can be so doped or so heated isn't calculated.", "The remaining notes are on the crystal's structure and ground state.", "r²SCAN puts Cu's and Ag's filled d levels too high, so such a compound's gap is typically 0.6 to 1.1 eV too narrow, and can close."], "caution": "Some of these results are doubtful; see the notes after them.", "values": {"net_doping_per_cm3": [1e+18, 1e+19, 1e+20, 1e+21], "seebeck_coefficient_microvolt_per_K": {"300 K": [-280, -126, -106, -31], "600 K": [-458, -284, -176, -60], "900 K": [-471, -389, -229, -87]}, "seebeck_coefficient_with_scattering_by_density_of_states_microvolt_per_K": {"300 K": [-217, -58, 39, -8], "600 K": [-324, -139, -5, -14], "900 K": [-390, -220, -60, -17]}, "seebeck_coefficient_by_axis_microvolt_per_K": {"best conducting": {"300 K": [-279, -125, -106, -28], "600 K": [-457, -282, -204, -55], "900 K": [-363, -387, -247, -79]}, "second": {"300 K": [-276, -113, -136, -31], "600 K": [-508, -333, -176, -59], "900 K": [-587, -424, -229, -84]}, "third": {"300 K": [-288, -145, -48, -49], "600 K": [-405, -223, -106, -94], "900 K": [-500, -325, -177, -128]}}, "conductivity_over_relaxation_time_1e18_per_ohm_m_s": {"300 K": [0.15, 1.3, 8.2, 53], "600 K": [0.11, 0.98, 7.5, 50], "900 K": [0.095, 0.75, 6.5, 46]}, "conductivity_over_relaxation_time_by_axis_1e18_per_ohm_m_s": {"best conducting": {"300 K": [0.18, 1.6, 10, 79], "600 K": [0.13, 1.2, 9.4, 73], "900 K": [0.13, 0.93, 8.6, 65]}, "second": {"300 K": [0.15, 1.3, 9.8, 66], "600 K": [0.099, 0.98, 9.1, 62], "900 K": [0.1, 0.89, 8.0, 56]}, "third": {"300 K": [0.11, 1.0, 4.9, 13], "600 K": [0.086, 0.76, 3.9, 15], "900 K": [0.054, 0.44, 3.0, 16]}}, "undoped_seebeck_coefficient_microvolt_per_K": {"600 K": -226, "900 K": -143}, "undoped_seebeck_coefficient_with_scattering_by_density_of_states_microvolt_per_K": {"600 K": -643, "900 K": -404}, "undoped_seebeck_coefficient_by_axis_microvolt_per_K": {"best conducting": {"600 K": 126, "900 K": 133}, "second": {"600 K": -686, "900 K": -562}, "third": {"600 K": -757, "900 K": -558}}, "undoped_conductivity_over_relaxation_time_1e18_per_ohm_m_s": {"600 K": 0.0019, "900 K": 0.051}, "undoped_conductivity_over_relaxation_time_by_axis_1e18_per_ohm_m_s": {"best conducting": {"600 K": 0.0033, "900 K": 0.093}, "second": {"600 K": 0.0013, "900 K": 0.041}, "third": {"600 K": 0.0011, "900 K": 0.02}}, "undoped_carriers_of_each_sign_per_cm3": {"600 K": 1.2e+16, "900 K": 4.2e+17}, "fermi_level_above_the_conduction_band_bottom_eV": {"300 K": [-0.01, 0.08, 0.21, 0.43], "600 K": [-0.11, 0.02, 0.17, 0.42], "900 K": [-0.26, -0.08, 0.11, 0.4]}, "conductivity_mass_in_electron_masses": {"300 K": [0.19, 0.22, 0.34, 0.53], "600 K": [0.27, 0.29, 0.38, 0.56], "900 K": [0.37, 0.38, 0.43, 0.61]}, "seebeck_mass_in_electron_masses": {"300 K": [0.19, 0.22, 0.84, 1.0], "600 K": [0.38, 0.45, 0.83, 1.0], "900 K": [0.67, 0.7, 0.88, 1.0]}, "highest_power_factor_over_relaxation_time_1e10_W_per_m_K2_s": {"300 K": 11, "600 K": 29, "900 K": 45}, "doping_at_that_power_factor_per_cm3": {"300 K": 2e+20, "600 K": 3e+20, "900 K": 4e+20}, "seebeck_coefficient_at_that_power_factor_microvolt_per_K": {"300 K": -87, "600 K": -126, "900 K": -147}, "with_a_coefficient_of_at_least_100_microvolt_per_K": {"highest_power_factor_over_relaxation_time_1e10_W_per_m_K2_s": {"300 K": 11}, "doping_at_that_power_factor_per_cm3": {"300 K": 1e+20}, "seebeck_coefficient_at_that_power_factor_microvolt_per_K": {"300 K": -100}}, "gap_of_these_bands_eV": 0.82}, "structure": {"cell": {"a": 16.455, "b": 4.233, "c": 8.694, "beta": 111.02}, "sites": [["K", "4i", 0.1312, 0, 0.0438], ["Cu", "4i", 0.0863, 0, 0.4147], ["Cu", "4i", 0.3004, 0, 0.5227], ["Cu", "4i", 0.4173, 0, 0.4094], ["Te", "4i", 0.2034, 0, 0.6993], ["Te", "4i", 0.4782, 0, 0.7513]], "relaxed_in": "r²SCAN", "starting_structure": "a measured one from the Crystallography Open Database"}, "ground_state": {"method": "r²SCAN", "program": "dft", "energy_above_hull_meV_per_atom": 20, "magnetic_order": "none"}, "notes_on_the_results": {"notes": ["The undoped crystal's own electrons and holes change the coefficient by 10 μV/K or more up to 10¹⁸ per cm³ at 900 K, and the second set's often at heavier doping and lower temperature too. Those values hang on the gap, and on giving electrons and holes the same relaxation time. r²SCAN usually makes a gap too narrow. HSE06 gives these bands a gap of 1.28 eV.", "The bands have a gap of 0.82 eV, against a gap of 0.88 eV without spin–orbit coupling.", "Within 0.3 eV of their bottom, the conduction bands have minima at Γ (one valley), at a point near k = (0.99, 0.36, 0) (2 valleys, 0.17 eV higher) and at a point near k = (1, 0.35, −0.5) (2 valleys, 0.22 eV higher). Here k is in the reciprocal axes of the conventional cell. Valleys with a barrier of under 15 meV between them count as one.", "The undoped values hang on the gap, and the coefficient above all on the assumption that electrons and holes have the same relaxation time. At 600 K they hold only for a perfect crystal, since a real one's defects can outnumber so few carriers. At 300 K the gap is too wide for the sums to give them.", "The highest power factor is sought among the dopings of 10¹⁷ to 10²¹ per cm³ that give the coefficient the carriers' own sign, and leave the Fermi level within 0.5 eV of the gap. At 300 K its coefficient is under 100 μV/K in size, so the carriers' own conduction of heat would leave a poor thermoelectric."]}, "run_times": {"this_property": ["r²SCAN+SOC single point with band energies, 4 runs (12 atoms, 80 k-points): from 16 s (bands at 23 k-points) to 37 s (bands at 121 k-points) on 16 vCPUs, summing to 2.0 min.", "BoltzTraP2, band interpolation and Boltzmann transport (12 atoms, 9 bands, 283 irreducible k-points): 14 s on 4 vCPUs (Intel Xeon).", "BoltzTraP2, band interpolation and search for valleys (12 atoms, 9 bands, 283 irreducible k-points): 9 s on 4 vCPUs (Intel Xeon).", "Together these used 34 vCPU-minutes."]}}